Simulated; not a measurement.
{"formula": "MgV4Sb2(PO4)6", "space_group": "C2", "property": "magnetic ground state among collinear orders", "method": {"name": "r²SCAN+U (U = 1 eV on V)", "program": "dft", "known_error": "On oxides and halides with a U in our tests, it told rightly whether a magnet has a net moment or is an antiferromagnet in 158 of 184, missed measured ordered moments by 0.3 μB on average, and gave an order to 10 of 11 that really have none. Its competing phases and elements may have used any of our builds. Put on one zero, their energies agreed within 0.13 meV per atom in nine of ten, but about one magnetic run in fifty ended in another state."}, "notes": ["The moments are spins alone, and a site's is that within a sphere whose radius is about 0.4 of its atom's shortest bond.", "A label such as V1 counts that element's sites, in the structure's order.", "The values with spin–orbit coupling rest on a further run, with no atom moved and the spins started along c. All the others leave it out.", "In our tests on oxides, the gap in r²SCAN with a U missed measured ones by 0.5 eV on average, and was about as often too wide as too narrow."], "caution": "Some of these results are doubtful; see the notes after them.", "values": {"magnetic_order": "antiferromagnetic", "kind_of_order_is_decided_in_this_method": true, "net_moment_μB_per_formula_unit": 0.0, "site_moments_μB": {"V1": [1.5, -1.5], "V2": [2.2, -2.2]}, "with_spin_orbit": {"sizes_of_spin_moments_μB": {"V": {"from": 1.49, "to": 2.19}}}, "without_it_on_the_same_k_points": {"sizes_of_spin_moments_μB": {"V": {"from": 1.49, "to": 2.2}}}, "list_of_orders": [{"order": "the ground state's order (spins opposed in all of the V1–V1 pairs at 4.37 Å, all of the V2–V2 pairs at 4.58 Å and none of the V1–V2 pairs at 5.11 Å)", "energy_meV_per_magnetic_atom": -1.2}, {"order": "spins opposed in all of the V1–V1 pairs at 4.37 Å, all of the V2–V2 pairs at 4.58 Å and all of the V1–V2 pairs at 5.11 Å", "energy_meV_per_magnetic_atom": -0.4}, {"order": "parallel spins", "energy_meV_per_magnetic_atom": 0}]}, "structure": {"cell": {"a": 15.161, "b": 8.733, "c": 8.775, "beta": 123.71}, "sites": [["Mg", "2a", 0, -0.0013, 0], ["V", "4c", 0.0987, 0.3992, 0.2993], ["V", "4c", 0.1051, 0.8894, 0.8133], ["Sb", "4c", 0.2282, 0.383, 0.7133], ["P", "2a", 0, 0.684, 0], ["P", "2b", 0, 0.5979, 0.5], ["P", "4c", 0.144, 0.2529, 0.0011], ["P", "4c", 0.1433, 0.0372, 0.4741], ["O", "4c", 0.0442, 0.3094, 0.8262], ["O", "4c", 0.0517, 0.9957, 0.2803], ["O", "4c", 0.0582, 0.5918, 0.1754], ["O", "4c", 0.0607, 0.6828, 0.6765], ["O", "4c", 0.082, 0.4821, 0.5014], ["O", "4c", 0.0826, 0.797, 0.0109], ["O", "4c", 0.1352, 0.986, 0.6272], ["O", "4c", 0.1376, 0.0748, 0.0143], ["O", "4c", 0.1544, 0.3128, 0.1738], ["O", "4c", 0.1581, 0.2185, 0.4902], ["O", "4c", 0.2403, 0.2999, 0.9989], ["O", "4c", 0.2457, 0.9742, 0.489]], "relaxed_in": "r²SCAN+U (U = 1 eV on V)", "starting_structure": "a calculated one from the Materials Project"}, "ground_state": {"method": "r²SCAN+U", "program": "dft", "energy_above_hull_meV_per_atom": 119}, "notes_on_the_results": {"notes": ["By their coarse meshes of k-points, the list's energies can be several meV off.", "Spins are opposed in all of the V1–V1 pairs at 4.37 Å and in all of the V2–V2 pairs at 4.58 Å. The spins form (100) layers 2.6 to 3.7 Å apart, two up and two down.", "This is the lowest state found from 19 collinear starts. The list's distances and energies, per V, are from rougher runs with fewer k-points, on the structure relaxed from parallel spins. With the full k-points, and relaxed only where that promised a gain, this state lies 1.2 meV per V below parallel spins. Relaxing this order promised next to no gain, so its structure is the one to which the parallel start relaxed. The list leaves out further states, from +0.6 up.", "The electrons with a U may settle in several states, and this is the lowest that a search found in this cell.", "The ground state's band edges weren't searched for again with spin–orbit coupling, so its gap with that may be too wide."]}}